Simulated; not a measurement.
{"formula": "Rb3CeBi3S8", "space_group": "R-3m", "property": "spin–orbit splittings at the band edges", "method": {"name": "r²SCAN with spin–orbit coupling", "program": "dft", "known_error": "In our tests on 11 semiconductors with no atom heavier than tellurium, r²SCAN's split-off energies were typically 5% under the measured ones (in Carrier and Wei, arXiv:cond-mat/0403409), while its gaps are usually too narrow, and its spin splittings have had only one test against measurement (Sakano et al., arXiv:1205.3005)."}, "notes": ["The bands, and so the gap, were made self-consistent with spin–orbit coupling, with no atom moved.", "The crystal has an inversion, which with time reversal keeps every level twofold, so no band's spins are split.", "Coordinates of k are in the reciprocal axes of the conventional cell.", "The remaining notes are on the crystal's structure and ground state.", "r²SCAN leaves the 4f electron of trivalent Ce at the Fermi level, which can make an insulator a metal. A partly filled 4f shell has several states in r²SCAN, and a calculation can end in one that is up to 0.1 eV per atom above the lowest."], "caution": "The crystal's structure or ground state is in some doubt; see the notes after the results.", "structure": {"cell": {"a": 8.178, "c": 23.307}, "sites": [["Rb", "9d", 0.5, 0, 0.5], ["Ce", "3a", 0, 0, 0], ["Bi", "9e", 0.5, 0, 0], ["S", "6c", 0, 0, 0.2659], ["S", "18h", 0.1618, 0.8382, 0.0646]], "relaxed_in": "r²SCAN+rVV10", "starting_structure": "a calculated one from the Alexandria database"}, "values": {"r²SCAN_gap_without_the_coupling_eV": 1.16, "r²SCAN_gap_with_the_coupling_eV": 1.06, "valence_top_at": "zone-boundary point k = (0.5, 0, 0.5)", "conduction_bottom_at": "zone-boundary point k = (0, 0, 1.5)", "valence_spin_splitting_meV": 0, "valence_spin_splitting_coefficient_α_eV_Å": 0, "conduction_spin_splitting_meV": 0, "conduction_spin_splitting_coefficient_α_eV_Å": 0}, "ground_state": {"method": "r²SCAN+rVV10", "program": "dft", "energy_above_hull_meV_per_atom": 18, "magnetic_order": "none"}, "notes_on_the_results": {"notes": ["Without the coupling, the valence edge at the zone-boundary point k = (0.5, 0, 0.5) has three levels within 252 meV. With it, the second pair of levels there lies 89 meV lower than the first, and the third 259 meV lower. The closest fit to one threefold level has a split-off energy of 50 meV. That doesn't count as a value, since unrelated levels can fit an energy so far under their spread by chance.", "Without the coupling, the conduction edge isn't a threefold level that lies clear of the other bands, so it gets no split-off energy.", "The remaining notes are on the crystal's structure and ground state.", "Spin–orbit coupling narrows the gap in r²SCAN+rVV10 little, if at all. In our tests on such compounds of Pb, Bi or Po, that gap was typically 20 to 30% narrower than HSE06's, which may itself be too wide.", "Its Ce comes out tetravalent, with no moment, which is doubtful in a compound without N, O, F or Cl: in our tests Ce was trivalent in all 30 such compounds that had a gap and a measured structure, though most of their formulas ask for that. So the real crystal, if it exists, may have moments on Ce, and then a narrower gap or none, whatever the method's usual error."]}, "run_times": {"this_property": ["r²SCAN single point, 2 runs (15 atoms): 10 s (25 k-points) and 33 s (108 k-points) on 4 vCPUs (Intel Xeon).", "r²SCAN single point with band energies, 2 runs (15 atoms, 25 k-points): 10 s (bands at 37 k-points) and 22 s (bands at 31 k-points) on 16 vCPUs (Intel Xeon).", "r²SCAN single point with band energies, 2 runs (15 atoms, 25 k-points, bands at 30 k-points): 36 to 42 s each on 4 vCPUs (Intel Xeon).", "r²SCAN+SOC single point with band energies (15 atoms, 25 k-points, with a search for the band edges over many further k-points): 13 s on 16 vCPUs (Intel Xeon).", "Together these used 20 vCPU-minutes."]}}